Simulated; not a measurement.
{"title": "Selective deposition: binding and first reactions of APTES [(3-aminopropyl)triethoxysilane] on amorphous Al₂O₃ with 7.2 OH per nm²", "notation": "A star marks what is bound to the surface. OEt is ethoxo.", "series": [{"series": "Selective deposition: APTES [(3-aminopropyl)triethoxysilane] on each surface", "what_changes": "the surface"}, {"series": "Selective deposition: each inhibitor on amorphous Al₂O₃ with 7.2 OH per nm²", "what_changes": "the inhibitor"}], "method": {"slab": "The slab was cut from a glass that the learned potential PET-MAD-S 1.6 quenched from the melt, and that r²SCAN+rVV10 relaxed to zero stress. Its lower part is held, and carries three split water molecules. That potential placed the water, and annealed the slab, and r²SCAN+rVV10 then chose among several forms. For this record DFT relaxed all but the 52 held atoms of the slab's 111 (Al₃₆H₁₄O₆₁), in a periodic cell of 10.36 by 10.70 Å at 90° (1.11 nm²) that is 35 Å high.", "dft": "Plane-wave PAW DFT, with a cutoff of 540 eV (around which the plane waves fade out), the Γ point alone, Gaussian smearing of 0.01 eV and a dipole correction. Each gas is one molecule in a box, at the same cutoff. Structures were converged on r²SCAN+rVV10's own forces, to 0.03 eV/Å unless a doubt says otherwise, by our optimiser, in which a learned potential only chooses the next point. Each energy is then a single point with a search for lower electronic states, magnetic ones included. The values in HSE06-D3(BJ), optB88-vdW, rev-vdW-DF2 and ωB97M-V are such single points on r²SCAN+rVV10's structures, and not those methods' own minima or saddles.", "search_for_poses": "Poses of the whole molecule were proposed by the learned potential PET-MAD-S 1.6.0 and another learned potential, from 240 starts and by brief heating. DFT relaxed 7 of the lowest. The bound state is the lowest that stayed whole, of those and of the reactions' own starts, and a lower one may exist.", "search_for_reactions": "The sorts of reaction were chosen by rule, from the molecule's groups and the face's sites. Each was searched with the potential PET-MAD (PET-MAD-S 1.6, learned from r²SCAN without spin), with D3(BJ) added, from many docked starts at a few sites of each kind and from the lowest poses, by climbing from half-made bonds and by driving them. A second search with a learned potential proposed further paths. DFT followed the likeliest paths of the likeliest sorts, going by their tops and by how firmly their products are held. A product is its own path's, and a lower one may lie at another site. A saddle has a negative curvature in DFT, and was followed down on both sides. No barrier was searched for between the gas, the bound state and a path's own start. A lower path, or another reaction altogether, may exist.", "warnings": "The optimiser's points go through the program's interface for dynamics, which can warn of a trajectory's energy whenever the search jumps to an unrelated structure. A real change of electronic state at a given structure shows against its single point, and is then listed as a doubt.", "states": "All of these are r²SCAN+rVV10's, unless a key names another method. An atom's number is its place in the cell, and a bonded neighbour is any atom within about 1.3 times the sum of the covalent radii, which at a saddle can be a mere contact. Energies count from the surface before the step, with any arriving gas far away. An imaginary wavenumber is from DFT's curvature along a direction that the optimiser's model gave, so its size is a lower limit. A slab's gap and edges are those of the whole thin slab at its k-points, surface states and underside included, so they aren't the material's own. Where a molecule has no bound empty level, its LUMO is a state of its box. The dipole is the whole cell's, and is positive where its positive end is on top. Lists of vibrations hold the other atoms still, and so can give a smaller imaginary one. Positions are those of the molecule and the atoms that hold it, with the vacuum along +z."}, "known_errors": ["This method's transition states missed our check against measurements: r²SCAN+rVV10 put 18 of 19, mostly of small molecules on silicon and metals, lower against the gas than experiments do, and was off by 0.38 eV on average (76% of their mean size, or 3.7 decades in a rate at 250 °C), and rev-vdW-DF2 by 0.30 eV (59%). A second check judged r²SCAN+rVV10's mean errors by pass marks that we fixed beforehand. Its measurements are mostly of small molecules, and its desorptions mostly of weakly bound ones, near 200 K. The 55 free-energy barriers to desorption from metals were 22% off, mostly too high, which passes, but is no better than guessing one value for all (rev-vdW-DF2 was 30% off, mostly too low, and misses). Without Au and Ag r²SCAN+rVV10's error is 32%, which would miss. The 31 on bare oxides and graphite were 18% off, which passes (rev-vdW-DF2 was 29% off, and misses). The 20 prefactors of desorption were 1.5 decades off, mostly too high, which only just passes, but is no better than guessing one value for all. The 16 free-energy barriers to a first reaction on metals were 26% off, mostly too low, which misses (rev-vdW-DF2 was 26% off, mostly too low, and misses). The 14 free-energy barriers to a layer's decomposition on metals were 51% off, mostly too high, which misses, and is no better than guessing one value for all (rev-vdW-DF2 was 50% off, and misses). The worst was four times too high, in a perfect layer that left its fragments no free site, and 3 more layers gave no value. The 10 chances that a precursor reacts at a collision were 4.2 decades off, too high in 8, which misses, and is no better than guessing one value for all (rev-vdW-DF2 was 4.0 decades off, too high in 8, and misses). About half of those references are our estimates from the dose that saturates a face, whereas the calculation is for its best site. The 12 chances that H₂ or CH₄ reacts at a collision with a metal were 1.6 decades off, too high in 12, which passes (rev-vdW-DF2 was 1.0 decades off, too high in 10, and passes). The 43 full layers' densities were 27% off, which misses. On metals the outcome was right for 42 of 43 molecules that react on heating, and 18 of 27 that leave whole, which misses. Another 5 of its slowest cases hadn't ended. No rate was checked for a precursor of Mo, Ru or Hf, on a native oxide, or for any precursor on a layer.", "In r²SCAN+rVV10, 39 bound states moved by 0.02 eV on average (1% of the binding), and by 0.2 eV at most. The tops of 34 fastest reactions moved by 0.11 eV (11% of the barrier): four were lower by 0.1 to 0.5 eV, and three were higher, the worst by 0.8 and 1.2 eV. Once a slower reaction's top fell by 0.5 eV, which made it the fastest. Both searches share their potentials and their rules for sites, so they can miss the same path.", "Outside the rates, energies are electronic ones, extrapolated to no smearing, with no zero-point, thermal or entropy terms and no spin–orbit coupling. They hold for this slab and coverage, and the slab's size wasn't varied for this case.", "The face is one ideal slab, without steps, defects or impurities other than any that its description names, and it carries one such molecule in each cell.", "These are calculated steps on ideal slabs, and no forecast of whether or where a film grows, even where the methods agree. A rule that we built on such steps called 22 of 50 published cases of selective deposition rightly (44%), where always saying “no selectivity” gets 25.", "The Al₂O₃ slab isn't in its lowest form. The values here count from the slab as it was prepared, unless they say otherwise."], "doubts": ["This is one patch of 1.1 nm² of one glass, whose sites differ from each other and from other patches'.", "Some of these results are doubtful; see the notes after them."], "binding": {"value": {"quantity": "adsorption energy, which is negative where it binds. With its sign turned it's the barrier to desorption, if none lies in the way of adsorption", "eV": {"r²SCAN+rVV10": -2.31, "HSE06-D3(BJ)": -2.34, "optB88-vdW": -2.49, "rev-vdW-DF2": -2.08, "ωB97M-V": -2.4}, "agreement": "The slab's 5 methods with dispersion agree on the sign, and span 0.41 eV, or 18% of r²SCAN+rVV10's value."}, "relaxed_poses_above_the_lowest_in_r²SCAN+rVV10_eV": "0.00, 0.07, 0.08, 0.49, 0.52, 0.57, 0.62. These are the relaxations' own energies, before any search for a lower magnetic state.", "held_by": "1 bond between its N and the face's Al and 1 hydrogen bond between its O and the face's H", "shortest_distances_Å": {"its N to the face's Al": 2.04, "its O to the face's H": 1.94}, "states": {"the surface alone": {"bonded_neighbours_Å": {"Al89": "O90 1.82, O81 1.85, O71 1.85, O56 1.88, O78 1.93"}, "bader_charges_e": {"Al89": 2.59}, "gap_eV": {"r²SCAN+rVV10": 4.59, "HSE06-D3(BJ)": 5.68}, "band_edges_from_the_vacuum_eV": {"r²SCAN+rVV10": {"highest_filled": -6.72, "lowest_empty": -2.14}, "HSE06-D3(BJ)": {"highest_filled": -7.6, "lowest_empty": -1.92}}, "dipole_e_Å": -0.24}, "the free molecule": {"bonded_neighbours_Å": {"N112": "H127 1.01, H126 1.01, C113 1.47", "Si116": "O117 1.63, O120 1.63, O123 1.64, C115 1.86", "H127": "N112 1.01"}, "bader_charges_e": {"N112": -1.04, "Si116": 3.22, "H127": 0.34}, "homo_lumo_gap_eV": {"r²SCAN+rVV10": 5.48, "HSE06-D3(BJ)": 5.96}}, "the bound molecule": {"bonded_neighbours_Å": {"Al89": "O90 1.83, O81 1.90, O71 1.90, O78 1.95, O56 2.11, N112 2.04", "N112": "H126 1.02, H127 1.02, C113 1.48, Al89 2.04", "Si116": "O117 1.64, O123 1.64, O120 1.65, C115 1.85", "H127": "N112 1.02"}, "bader_charges_e": {"Al89": 2.59, "N112": -1.2, "Si116": 3.22, "H127": 0.41, "sum over the atoms from the gas": 0.02}, "gap_eV": {"r²SCAN+rVV10": 4.63, "HSE06-D3(BJ)": 5.71}, "dipole_e_Å": 0.39}}, "vibrations": {"method": "r²SCAN+rVV10, harmonic, with imaginary wavenumbers written as negative", "moving_atoms": "C9H24NO3Si", "zero_point_energy_less_the_reactants_eV": 0.13, "wavenumbers_per_cm": [3522, 3510, 3437, 3130, 3107, 3105, 3096, 3093, 3090, 3083, 3061, 3058, 3054, 3043, 3039, 3019, 3018, 3015, 3011, 3008, 3001, 2992, 2986, 2981, 1627, 1520, 1514, 1513, 1503, 1493, 1492, 1487, 1485, 1482, 1479, 1472, 1429, 1417, 1412, 1407, 1404, 1389, 1386, 1386, 1354, 1342, 1327, 1322, 1319, 1316, 1258, 1237, 1189, 1186, 1179, 1168, 1130, 1126, 1112, 1109, 1088, 1084, 1072, 1052, 1037, 1021, 980, 973, 949, 938, 933, 829, 819, 811, 807, 799, 780, 761, 689, 640, 626, 618, 513, 465, 447, 434, 390, 385, 332, 319, 301, 299, 281, 263, 257, 227, 213, 186, 170, 160, 142, 142, 126, 119, 101, 92, 77, 69, 63, 58, 44, 36, 33, 19]}, "positions_Å": "O56 8.60 5.94 13.54; O71 8.97 6.83 15.94; O78 6.48 7.14 14.87; O81 6.03 4.69 14.90; Al89 7.61 5.64 15.38; O90 8.65 4.13 15.40; N112 7.21 5.51 17.38; C113 6.29 4.45 17.83; C114 4.86 4.97 17.97; C115 3.81 3.89 17.71; Si116 3.97 2.26 18.58; O117 2.62 1.43 18.14; C118 2.36 0.11 18.65; C119 1.01 -0.35 18.16; O120 5.34 1.47 18.13; C121 5.96 0.43 18.93; C122 7.17 0.97 19.66; O123 4.07 2.39 20.21; C124 3.22 3.23 20.98; C125 1.82 2.66 21.14; H126 6.96 6.40 17.78; H127 8.16 5.31 17.70; H128 6.31 3.67 17.06; H129 6.63 4.00 18.77; H130 4.74 5.43 18.95; H131 4.72 5.77 17.23; H132 3.79 3.66 16.64; H133 2.81 4.27 17.93; H134 3.13 -0.58 18.29; H135 2.39 0.14 19.75; H136 0.99 -0.35 17.07; H137 0.22 0.30 18.53; H138 0.84 -1.38 18.51; H139 6.23 -0.37 18.24; H140 5.23 0.04 19.64; H141 6.88 1.74 20.36; H142 7.90 1.38 18.96; H143 7.65 0.16 20.21; H144 3.70 3.34 21.96; H145 3.16 4.23 20.53; H146 1.31 2.57 20.18; H147 1.22 3.32 21.78; H148 1.86 1.68 21.61"}, "reactions": [{"sort": "exchange of its OEt with the face's O–H", "equation": "O–H* + APTES → O–Si(OEt)₂(C₃H₈N)* + EtOH", "reacting_bonds": {"where_the_path's_search_began": "at an OH bonded to one Al, with that group's own hydrogen", "bonds_to_form": ["H107–O117", "Si116–O106"], "bonds_to_break": ["O106–H107", "Si116–O117"]}, "outcome": "Two saddles were found on the path. The product has a lower form, which a learned potential found and DFT relaxed, and the way to it wasn't calculated.", "doubts": ["Some of these results are doubtful; see the notes after them."], "values": [{"quantity": "barrier, from the bound molecule to the highest saddle", "eV": {"r²SCAN+rVV10": 1.27, "HSE06-D3(BJ)": 1.3, "optB88-vdW": 1.31, "rev-vdW-DF2": 1.23, "ωB97M-V": 1.4}, "agreement": "The slab's 5 methods with dispersion span 0.17 eV, or 13% of r²SCAN+rVV10's value."}, {"quantity": "energy of the highest saddle, from the reactants apart", "eV": {"r²SCAN+rVV10": -1.04, "HSE06-D3(BJ)": -1.05, "optB88-vdW": -1.18, "rev-vdW-DF2": -0.86, "ωB97M-V": -1.0}, "agreement": "The slab's 5 methods with dispersion agree on the sign, and span 0.32 eV, or 31% of r²SCAN+rVV10's value."}, {"quantity": "reaction energy with all the products on the surface, from the reactants apart", "eV": {"r²SCAN+rVV10": -2.79, "HSE06-D3(BJ)": -2.87, "optB88-vdW": -2.97, "rev-vdW-DF2": -2.57, "ωB97M-V": -2.83}, "agreement": "The slab's 5 methods with dispersion agree on the sign, and span 0.40 eV, or 14% of r²SCAN+rVV10's value."}, {"quantity": "reaction energy with the by-product in the gas, from the reactants apart", "eV": {"r²SCAN+rVV10": -1.78, "HSE06-D3(BJ)": -1.87, "optB88-vdW": -1.83, "rev-vdW-DF2": -1.6, "ωB97M-V": -1.83}, "agreement": "The slab's 5 methods with dispersion agree on the sign, and span 0.27 eV, or 15% of r²SCAN+rVV10's value."}, {"quantity": "the same, with the product in its settled form", "eV": {"r²SCAN+rVV10": -2.04, "HSE06-D3(BJ)": -2.12, "optB88-vdW": -2.1, "rev-vdW-DF2": -1.84, "ωB97M-V": -2.1}, "agreement": "The slab's 5 methods with dispersion agree on the sign, and span 0.28 eV, or 14% of r²SCAN+rVV10's value."}, {"quantity": "desorption energy of the by-product, which includes the surface's relaxation afterwards, with no barrier searched for", "eV": {"r²SCAN+rVV10": 1.0, "HSE06-D3(BJ)": 1.0, "optB88-vdW": 1.14, "rev-vdW-DF2": 0.97, "ωB97M-V": 1.0}, "agreement": "The slab's 5 methods with dispersion agree on the sign, and span 0.17 eV, or 17% of r²SCAN+rVV10's value."}], "states": [{"state": "the path's start", "is": "a minimum", "energy_eV": -1.91, "lengths_Å": {"H107–O117": 1.91, "Si116–O106": 3.59, "O106–H107": 0.96, "Si116–O117": 1.65}, "bonded_neighbours_Å": {"O106": "H107 0.96, Al75 1.72", "H107": "O106 0.96", "Si116": "O123 1.63, O120 1.64, O117 1.65, C115 1.85", "O117": "C118 1.43, Si116 1.65"}, "bader_charges_e": {"O106": -1.47, "H107": 0.61, "Si116": 3.23, "O117": -1.42, "sum over the atoms from the gas": 0.02}, "gap_eV": {"r²SCAN+rVV10": 4.58, "HSE06-D3(BJ)": 5.68}, "dipole_e_Å": -0.1, "other_bonds_since_the_reactants": "Al89–N112 formed"}, {"state": "saddle 1", "is": "a saddle", "energy_eV": -1.11, "lengths_Å": {"H107–O117": 1.89, "Si116–O106": 2.14, "O106–H107": 0.97, "Si116–O117": 1.7}, "angles_deg": {"O106–H107–O117": 109, "Si116–O117–H107": 83, "H107–O106–Si116": 92, "O117–Si116–O106": 76}, "imaginary_wavenumber_per_cm": 74, "bonded_neighbours_Å": {"O106": "H107 0.97, Al75 1.77, Si116 2.14", "H107": "O106 0.97", "Si116": "O123 1.65, O120 1.68, O117 1.70, O106 2.14, C115 1.91", "O117": "C118 1.42, Si116 1.70"}, "bader_charges_e": {"O106": -1.46, "H107": 0.61, "Si116": 3.21, "O117": -1.39}, "gap_eV": {"r²SCAN+rVV10": 4.13, "HSE06-D3(BJ)": 5.11}, "dipole_e_Å": -0.03, "other_bonds_since_the_reactants": "Al89–N112 formed"}, {"state": "intermediate 1", "is": "a minimum", "energy_eV": -1.17, "lengths_Å": {"H107–O117": 1.78, "Si116–O106": 1.85, "O106–H107": 0.98, "Si116–O117": 1.76}, "other_bonds_since_the_reactants": "Al89–N112 formed"}, {"state": "saddle 2", "is": "a saddle", "energy_eV": -1.04, "lengths_Å": {"H107–O117": 1.31, "Si116–O106": 1.76, "O106–H107": 1.12, "Si116–O117": 1.92}, "angles_deg": {"O106–H107–O117": 130, "Si116–O117–H107": 73, "H107–O106–Si116": 84, "O117–Si116–O106": 73}, "imaginary_wavenumber_per_cm": 669, "bonded_neighbours_Å": {"O106": "H107 1.12, Si116 1.76, Al75 1.77", "H107": "O106 1.12", "Si116": "O120 1.65, O123 1.66, O106 1.76, O117 1.92, C115 1.93", "O117": "C118 1.41, Si116 1.92"}, "bader_charges_e": {"O106": -1.58, "H107": 0.63, "Si116": 3.24, "O117": -1.31}, "gap_eV": {"r²SCAN+rVV10": 4.19, "HSE06-D3(BJ)": 5.14}, "dipole_e_Å": 0.01, "other_bonds_since_the_reactants": "Al89–N112 formed"}, {"state": "the path's end", "is": "a minimum", "energy_eV": -2.79, "lengths_Å": {"H107–O117": 0.98, "Si116–O106": 1.6, "O106–H107": 5.08, "Si116–O117": 4.82}, "bonded_neighbours_Å": {"O106": "Si116 1.60, Al75 1.73", "H107": "O117 0.98", "Si116": "O106 1.60, O120 1.64, O123 1.65, C115 1.88", "O117": "H107 0.98, C118 1.43"}, "bader_charges_e": {"O106": -1.69, "H107": 0.61, "Si116": 3.23, "O117": -1.19}, "gap_eV": {"r²SCAN+rVV10": 4.65, "HSE06-D3(BJ)": 5.72}, "dipole_e_Å": 0.19, "other_bonds_since_the_reactants": "Al89–N112 formed"}, {"state": "the surface after the step", "is": "a minimum", "lengths_Å": {"Si116–O106": 1.6}, "bonded_neighbours_Å": {"O106": "Si116 1.60, Al75 1.73", "Si116": "O106 1.60, O120 1.64, O123 1.64, C115 1.88"}, "bader_charges_e": {"O106": -1.69, "Si116": 3.23}, "gap_eV": {"r²SCAN+rVV10": 4.58, "HSE06-D3(BJ)": 5.64}, "band_edges_from_the_vacuum_eV": {"r²SCAN+rVV10": {"highest_filled": -6.2, "lowest_empty": -1.62}, "HSE06-D3(BJ)": {"highest_filled": -7.03, "lowest_empty": -1.39}}, "dipole_e_Å": 0.08, "other_bonds_since_the_reactants": "Al89–N112 formed"}, {"state": "the leaving gas", "is": "a molecule of C₂H₆O", "lengths_Å": {"H107–O117": 0.96}, "bonded_neighbours_Å": {"H107": "O117 0.96", "O117": "H107 0.96, C118 1.43"}, "bader_charges_e": {"H107": 0.56, "O117": -1.11}, "homo_lumo_gap_eV": {"r²SCAN+rVV10": 6.36, "HSE06-D3(BJ)": 6.98}}, {"state": "the settled product", "bonded_neighbours_Å": {"O106": "Si116 1.60, Al75 1.72", "Si116": "O106 1.60, O120 1.63, O123 1.64, C115 1.87"}, "bader_charges_e": {"O106": -1.69, "Si116": 3.24}, "gap_eV": {"r²SCAN+rVV10": 4.61, "HSE06-D3(BJ)": 5.64}, "dipole_e_Å": -0.11}], "vibrations_at_its_top": {"method": "r²SCAN+rVV10, harmonic, with imaginary wavenumbers written as negative", "moving_atoms": "C9H24NO4Si", "zero_point_energy_less_the_reactants_eV": 0.02, "wavenumbers_per_cm": [3485, 3418, 3157, 3098, 3095, 3088, 3083, 3081, 3069, 3059, 3041, 3033, 3027, 3015, 3013, 3008, 3004, 2996, 2993, 2984, 2968, 2968, 2961, 2020, 1626, 1516, 1514, 1510, 1500, 1490, 1486, 1476, 1476, 1473, 1472, 1466, 1460, 1402, 1399, 1398, 1393, 1380, 1378, 1370, 1369, 1329, 1315, 1301, 1300, 1296, 1260, 1229, 1192, 1189, 1173, 1163, 1155, 1137, 1135, 1131, 1121, 1100, 1089, 1083, 1080, 1019, 1007, 961, 942, 927, 871, 868, 840, 809, 801, 793, 787, 723, 709, 641, 601, 584, 541, 497, 477, 439, 412, 377, 367, 345, 337, 324, 307, 289, 284, 274, 248, 229, 206, 200, 192, 165, 161, 142, 129, 113, 110, 100, 91, 72, 67, 64, 43, 32, 27, 25, -647]}, "positions_Å": {"saddle 2": "Al75 9.18 2.49 15.77; Al89 7.58 5.63 15.47; O106 10.22 2.55 17.21; H107 11.33 2.67 17.26; N112 6.72 5.78 17.33; C113 7.48 6.03 18.61; C114 7.60 4.77 19.45; C115 8.30 3.61 18.72; Si116 10.23 3.58 18.64; O117 12.06 3.42 18.05; C118 13.18 2.99 18.78; C119 14.39 2.91 17.86; O120 10.36 5.23 18.64; C121 11.48 6.07 18.50; C122 11.07 7.48 18.87; O123 10.65 2.79 20.04; C124 9.84 1.98 20.86; C125 9.61 0.61 20.24; H126 6.10 4.98 17.46; H127 6.11 6.57 17.17; H128 8.47 6.39 18.33; H129 6.96 6.80 19.17; H130 8.15 5.05 20.36; H131 6.60 4.47 19.78; H132 7.94 3.63 17.69; H133 7.94 2.66 19.12; H134 13.37 3.71 19.59; H135 12.99 2.02 19.26; H136 15.29 2.68 18.44; H137 14.52 3.85 17.32; H138 14.25 2.13 17.11; H139 11.85 6.03 17.47; H140 12.30 5.74 19.15; H141 10.68 7.50 19.89; H142 10.27 7.82 18.20; H143 11.90 8.18 18.80; H144 10.36 1.87 21.81; H145 8.88 2.47 21.07; H146 9.06 0.70 19.30; H147 9.04 -0.03 20.91; H148 10.57 0.13 20.03", "the surface after the step": "Al75 9.14 2.48 15.84; Al89 7.59 5.64 15.40; O106 9.97 2.40 17.35; N112 7.02 5.41 17.34; C113 8.04 5.71 18.38; C114 7.92 4.89 19.65; C115 8.24 3.40 19.45; Si116 9.97 2.98 18.85; O120 10.87 4.35 18.93; C121 12.19 4.37 18.42; C122 12.51 5.76 17.92; O123 10.72 1.96 19.89; C124 10.21 0.83 20.56; C125 9.65 -0.21 19.61; H126 6.79 4.41 17.38; H127 6.15 5.89 17.56; H128 9.02 5.55 17.93; H129 7.96 6.78 18.60; H130 8.62 5.31 20.38; H131 6.91 5.01 20.08; H132 7.52 2.93 18.76; H133 8.07 2.88 20.41; H139 12.30 3.66 17.60; H140 12.89 4.07 19.22; H141 12.43 6.49 18.74; H142 11.79 6.04 17.14; H143 13.51 5.80 17.50; H144 11.03 0.41 21.14; H145 9.43 1.14 21.28; H146 8.78 0.20 19.08; H147 9.33 -1.10 20.16; H148 10.42 -0.49 18.89"}, "notes_on_the_results": {"doubts": ["In saddle 2 the molecule comes within 2.3 Å of its periodic image, so the values are those of a crowded layer."]}}, {"sort": "scission of its N–H bond", "equation": "APTES → C₉H₂₂NO₃Si* + H*, by N–H scission", "reacting_bonds": {"where_the_path's_search_began": "with the molecule's H brought to an O atom bonded to three Al, and its N to an Al atom bonded to five O, across the bond between those", "bonds_to_form": ["H127–O90", "N112–Al89"], "bonds_to_break": ["N112–H127"], "bonds_free_to_break_or_stay": ["O90–Al89"]}, "outcome": "One saddle was found on the path.", "doubts": ["Some of these results are doubtful; see the notes after them."], "values": [{"quantity": "barrier, from the bound molecule to the highest saddle", "eV": {"r²SCAN+rVV10": 1.57, "HSE06-D3(BJ)": 1.58, "optB88-vdW": 1.52, "rev-vdW-DF2": 1.48, "ωB97M-V": 1.61}, "agreement": "The slab's 5 methods with dispersion span 0.13 eV, or 8% of r²SCAN+rVV10's value."}, {"quantity": "energy of the highest saddle, from the reactants apart", "eV": {"r²SCAN+rVV10": -0.75, "HSE06-D3(BJ)": -0.77, "optB88-vdW": -0.97, "rev-vdW-DF2": -0.6}}, {"quantity": "reaction energy with all the products on the surface, from the reactants apart", "eV": {"r²SCAN+rVV10": -0.99, "HSE06-D3(BJ)": -1.02, "optB88-vdW": -1.26, "rev-vdW-DF2": -0.87, "ωB97M-V": -1.1}, "agreement": "The slab's 5 methods with dispersion agree on the sign, and span 0.39 eV, or 39% of r²SCAN+rVV10's value."}], "states": [{"state": "the saddle", "is": "a saddle", "energy_eV": -0.75, "lengths_Å": {"H127–O90": 1.02, "N112–Al89": 1.85, "N112–H127": 1.8, "O90–Al89": 2.14}, "angles_deg": {"N112–H127–O90": 130, "Al89–O90–H127": 70, "H127–N112–Al89": 68, "O90–Al89–N112": 80}, "imaginary_wavenumber_per_cm": 227, "bonded_neighbours_Å": {"Al89": "N112 1.85, O71 1.85, O81 1.88, O78 1.88, O90 2.14, O56 2.34", "O90": "H127 1.02, Al75 1.86, Al54 1.98, Al89 2.14", "N112": "H126 1.01, C113 1.45, Al89 1.85", "H127": "O90 1.02"}, "bader_charges_e": {"Al89": 2.58, "O90": -1.56, "N112": -1.44, "H127": 0.62, "sum over the atoms from the gas": -0.15}, "gap_eV": {"r²SCAN+rVV10": 3.21, "HSE06-D3(BJ)": 4.09}, "dipole_e_Å": 0.05, "other_bonds_since_the_reactants": "O56–Al89 parted"}, {"state": "the path's end", "is": "a minimum", "energy_eV": -0.99, "lengths_Å": {"H127–O90": 0.98, "N112–Al89": 1.8, "N112–H127": 2.97, "O90–Al89": 2.08}, "bonded_neighbours_Å": {"Al89": "N112 1.80, O71 1.86, O81 1.88, O78 1.93, O90 2.08", "O90": "H127 0.98, Al75 1.92, Al54 2.01, Al89 2.08", "N112": "H126 1.01, C113 1.44, Al89 1.80", "H127": "O90 0.98"}, "bader_charges_e": {"Al89": 2.58, "O90": -1.51, "N112": -1.49, "H127": 0.62, "sum over the atoms from the gas": -0.2}, "gap_eV": {"r²SCAN+rVV10": 2.64, "HSE06-D3(BJ)": 3.54}, "dipole_e_Å": 0.02, "other_bonds_since_the_reactants": "O56–Al89 parted"}], "notes_on_the_results": {"doubts": ["In the saddle the molecule comes within 2.8 Å of its periodic image, so the values are those of a crowded layer."]}}, {"sort": "condensation of its N–H with the face's O–H group", "equation": "OH* + APTES → C₉H₂₂NO₃Si* + H₂O", "reacting_bonds": {"where_the_path's_search_began": "in place of an OH bonded to one Al", "bonds_to_form": ["H126–O106", "Al75–N112"], "bonds_to_break": ["N112–H126"], "bonds_free_to_break_or_stay": ["Al75–O106"]}, "outcome": "One saddle was found on the path. Another proposed path has a saddle 0.72 eV lower in r²SCAN+rVV10, but was passed over, as its product was poorer or its other stages higher or not found.", "doubts": ["Some of these results are doubtful; see the notes after them."], "values": [{"quantity": "barrier, from the bound molecule to the highest saddle", "eV": {"r²SCAN+rVV10": 1.65, "HSE06-D3(BJ)": 1.63, "optB88-vdW": 1.63, "rev-vdW-DF2": 1.57, "ωB97M-V": 1.77}, "agreement": "The slab's 5 methods with dispersion span 0.20 eV, or 12% of r²SCAN+rVV10's value."}, {"quantity": "energy of the highest saddle, from the reactants apart", "eV": {"r²SCAN+rVV10": -0.66, "HSE06-D3(BJ)": -0.72, "optB88-vdW": -0.86, "rev-vdW-DF2": -0.51, "ωB97M-V": -0.64}, "agreement": "The slab's 5 methods with dispersion agree on the sign, and span 0.35 eV, or 53% of r²SCAN+rVV10's value."}, {"quantity": "reaction energy with all the products on the surface, from the reactants apart", "eV": {"r²SCAN+rVV10": -1.51, "HSE06-D3(BJ)": -1.58, "optB88-vdW": -1.69, "rev-vdW-DF2": -1.32, "ωB97M-V": -1.59}, "agreement": "The slab's 5 methods with dispersion agree on the sign, and span 0.37 eV, or 25% of r²SCAN+rVV10's value."}, {"quantity": "reaction energy with the by-product in the gas, from the reactants apart", "eV": {"r²SCAN+rVV10": -0.5, "HSE06-D3(BJ)": -0.64, "optB88-vdW": -0.75, "rev-vdW-DF2": -0.4, "ωB97M-V": -0.64}, "agreement": "The slab's 5 methods with dispersion agree on the sign, and span 0.35 eV, or 70% of r²SCAN+rVV10's value."}, {"quantity": "desorption energy of the by-product, which includes the surface's relaxation afterwards, with no barrier searched for", "eV": {"r²SCAN+rVV10": 1.01, "HSE06-D3(BJ)": 0.94, "optB88-vdW": 0.95, "rev-vdW-DF2": 0.92, "ωB97M-V": 0.96}, "agreement": "The slab's 5 methods with dispersion agree on the sign, and span 0.09 eV, or 9% of r²SCAN+rVV10's value."}], "states": [{"state": "the saddle", "is": "a saddle", "energy_eV": -0.66, "lengths_Å": {"H126–O106": 1.14, "Al75–N112": 1.91, "N112–H126": 1.4, "Al75–O106": 2.06}, "angles_deg": {"N112–H126–O106": 140, "Al75–O106–H126": 72, "H126–N112–Al75": 73, "O106–Al75–N112": 74}, "imaginary_wavenumber_per_cm": 608, "bonded_neighbours_Å": {"Al75": "O90 1.78, O100 1.84, O77 1.96, O106 2.06, N112 1.91, H126 2.03", "O106": "H107 0.96, H126 1.14, Al75 2.06", "N112": "H127 1.02, C113 1.46, Al75 1.91", "H126": "O106 1.14, Al75 2.03"}, "bader_charges_e": {"Al75": 2.58, "O106": -1.29, "N112": -1.42, "H126": 0.57}, "gap_eV": {"r²SCAN+rVV10": 3.88, "HSE06-D3(BJ)": 4.8}, "dipole_e_Å": 0.05, "other_bonds_since_the_reactants": "Al75–O79 parted"}, {"state": "the path's end", "is": "a minimum", "energy_eV": -1.51, "lengths_Å": {"H126–O106": 0.98, "Al75–N112": 1.8, "N112–H126": 4.05, "Al75–O106": 3.68}, "bonded_neighbours_Å": {"Al75": "O90 1.77, O77 1.86, O100 1.86, O79 2.31, N112 1.80", "O106": "H107 0.97, H126 0.98, Al89 2.00", "N112": "H127 1.01, C113 1.45, Al75 1.80", "H126": "O106 0.98"}, "bader_charges_e": {"Al75": 2.57, "O106": -1.27, "N112": -1.49, "H126": 0.64}, "gap_eV": {"r²SCAN+rVV10": 3.31, "HSE06-D3(BJ)": 4.2}, "dipole_e_Å": 0.43, "other_bonds_since_the_reactants": "Al89–O106 formed"}, {"state": "the surface after the step", "is": "a minimum", "lengths_Å": {"Al75–N112": 1.79}, "bonded_neighbours_Å": {"Al75": "O90 1.78, O77 1.86, O100 1.88, O79 2.32, N112 1.79", "N112": "H127 1.01, C113 1.44, Al75 1.79"}, "bader_charges_e": {"Al75": 2.57, "N112": -1.5}, "gap_eV": {"r²SCAN+rVV10": 2.93, "HSE06-D3(BJ)": 3.83}, "band_edges_from_the_vacuum_eV": {"r²SCAN+rVV10": {"highest_filled": -4.4, "lowest_empty": -1.47}, "HSE06-D3(BJ)": {"highest_filled": -5.07, "lowest_empty": -1.24}}, "dipole_e_Å": 0.16}], "notes_on_the_results": {"doubts": ["In the saddle the molecule comes within 2.5 Å of its periodic image, so the values are those of a crowded layer."]}}], "other_sorts_that_were_searched": [{"sort": "scission of its Si–OEt bond", "equation": "APTES → Si(OEt)₂(C₃H₈N)* + OEt*", "outcome": "The potential ranked it behind those above, so DFT didn't follow it."}], "rates": {"about": "Rates are by transition-state theory, from each named method's energies on r²SCAN+rVV10's structures, with a value for each temperature. The spread is the range of the methods' logarithms. rev-vdW-DF2 and optB88-vdW are close kin, so their agreement shows little. Gases are ideal, with their translation, rigid rotation, symmetry number and spin. Calculated vibrations are r²SCAN+rVV10's harmonic ones, of the whole molecule and of the surface's light atoms that it engages. A small imaginary one counts as real, and any under 50 cm⁻¹ is raised to that. Estimated vibrations come from a rule of ours, which turns a gas's rigid motions into soft vibrations and is fitted to calculated ones, so their prefactors are only typical ones. On 919 calculated states, most of them outside that fit, it misses the free energy's thermal part by 12% on average (about 13-fold in a rate at 280 °C), and by far more with bulky ligands, so it's shifted to match a like calculated state where there is one. Every site is taken to cover 0.2 nm², to match the calculated one, to ignore its neighbours and to trap each molecule that strikes it while it's empty. Desorption follows from that by detailed balance. “At once” marks a constant over kT/h, about 10¹³ s⁻¹, where this theory fails and no spread is given. A reaction's rate is how fast an unreacted site is converted for good, if that were its only reaction. A product can fall back until its by-product leaves, or until a further step uses it up, which is assumed to take a second. Only the time that a site spends unreacted is counted, so a rate can exceed that step's. The rate includes the wait for a molecule, so it can't exceed the collisions, and methods that all reach that limit may still differ on the barrier. Tunnelling, other conformers and a weakly bound molecule's free gliding are left out, so the spread isn't the whole error. These are single steps on an ideal face, and not rates of growth.", "celsius": [150, 250, 350, 450], "gas_pressure_Pa": 10, "log10_collisions_with_a_site_per_second": [4.2, 4.2, 4.2, 4.1], "the_whole_molecule": {"vibrations": "calculated", "entropy_of_adsorption_J_per_mol_K_at_250_C_and_1_bar": -254, "desorption": {"log10_prefactor_per_second_at_250_C": 21.3, "arrhenius_activation_energy_eV_at_250_C": {"r²SCAN+rVV10": 2.17, "rev-vdW-DF2": 1.94, "optB88-vdW": 2.34, "HSE06-D3(BJ)": 2.2, "ωB97M-V": 2.26}, "log10_rate_constant_per_second": {"r²SCAN+rVV10": [-4.6, 0.4, 3.7, 6.1], "rev-vdW-DF2": [-1.9, 2.6, 5.6, 7.7], "optB88-vdW": [-6.7, -1.3, 2.3, 4.9], "HSE06-D3(BJ)": [-4.9, 0.1, 3.5, 5.9], "ωB97M-V": [-5.6, -0.5, 3.0, 5.5], "spread": [4.8, 3.9, 3.3, 2.8]}}, "log10_share_of_sites_taken_if_it_did_not_react": {"r²SCAN+rVV10": [0.0, 0.0, -0.1, -2.0], "rev-vdW-DF2": [0.0, 0.0, -1.4, -3.6], "optB88-vdW": [0.0, 0.0, 0.0, -0.8], "HSE06-D3(BJ)": [0.0, 0.0, -0.1, -1.8], "ωB97M-V": [0.0, 0.0, 0.0, -1.4], "spread": [0.0, 0.0, 1.4, 2.8]}}, "reactions": [{"equation": "O–H* + APTES → O–Si(OEt)₂(C₃H₈N)* + EtOH", "vibrations": "calculated", "over_its_transition_state_from_the_bound_molecule": {"log10_prefactor_per_second_at_250_C": 11.9, "arrhenius_activation_energy_eV_at_250_C": {"r²SCAN+rVV10": 1.15, "rev-vdW-DF2": 1.11, "optB88-vdW": 1.19, "HSE06-D3(BJ)": 1.18, "ωB97M-V": 1.29}, "log10_rate_constant_per_second": {"r²SCAN+rVV10": [-1.8, 2.6, 3.9], "rev-vdW-DF2": [-1.3, 1.2, 2.9, 4.2], "optB88-vdW": [-2.2, 0.5, 2.3, 3.6], "HSE06-D3(BJ)": [-2.1, 0.6, 2.4, 3.7], "ωB97M-V": [-3.4, -0.5, 1.5]}}, "log10_reverse_rate_constant_per_second": {"r²SCAN+rVV10": [-7.0, -3.3, 1.0], "rev-vdW-DF2": [-0.5, 1.2], "optB88-vdW": [-7.5, -3.7, -1.1], "HSE06-D3(BJ)": [-7.9, -4.1, -1.4, 0.5], "ωB97M-V": [-8.1, -4.2, -1.5, 0.4]}, "desorption_of_its_by_product": {"log10_prefactor_per_second_at_250_C": 17.2, "arrhenius_activation_energy_eV_at_250_C": {"r²SCAN+rVV10": 0.9, "rev-vdW-DF2": 0.87, "optB88-vdW": 1.03, "HSE06-D3(BJ)": 0.9, "ωB97M-V": 0.9}, "log10_rate_constant_per_second": {"r²SCAN+rVV10": [6.5, 8.5, 9.9, 10.9], "rev-vdW-DF2": [6.8, 8.8, 10.2, 11.1], "optB88-vdW": [4.8, 7.2, 8.8, 9.9], "HSE06-D3(BJ)": [6.5, 8.5, 9.9, 10.9], "ωB97M-V": [6.5, 8.5, 9.9, 10.9], "spread": [2.0, 1.6, 1.4, 1.2]}}, "log10_chance_that_a_colliding_molecule_reacts_before_it_leaves": {"r²SCAN+rVV10": [0.0, -0.1, -1.2, -2.2], "rev-vdW-DF2": [-0.1, -1.4, -2.6, -3.5], "optB88-vdW": [0.0, 0.0, -0.3, -1.3], "HSE06-D3(BJ)": [0.0, -0.1, -1.1, -2.2], "ωB97M-V": [0.0, -0.3, -1.5, -2.5], "spread": [0.1, 1.4, 2.3, 2.2]}, "log10_rate_per_site_per_second_if_it_were_the_only_reaction": {"r²SCAN+rVV10": [-1.8, 2.5, 1.9], "rev-vdW-DF2": [-1.3, 1.2, 1.5, 0.6], "optB88-vdW": [-2.2, 0.5, 2.3, 2.8], "HSE06-D3(BJ)": [-2.1, 0.6, 2.3, 1.9], "ωB97M-V": [-3.4, -0.5, 1.5, 1.6]}}, {"equation": "APTES → C₉H₂₂NO₃Si* + H*, by N–H scission", "note": "By r²SCAN+rVV10 at 150 °C its product mostly falls back, so its rate rests on the assumed further step, and would be higher if that is quicker.", "vibrations": "calculated and estimated", "over_its_transition_state_from_the_bound_molecule": {"log10_prefactor_per_second_at_250_C": 11.9, "log10_rate_constant_per_second": {"r²SCAN+rVV10": [-6.0, -2.6, -0.2, 1.5], "rev-vdW-DF2": [-5.0, -1.7, 0.5, 2.0], "optB88-vdW": [-5.4, -2.1, 0.2, 1.8], "HSE06-D3(BJ)": [-6.1, -2.7, -0.3, 1.4], "ωB97M-V": [-6.4, -2.9, -0.5, 1.2], "spread": [1.4, 1.2, 1.0]}}, "log10_rate_per_site_per_second_if_it_were_the_only_reaction": {"r²SCAN+rVV10": [-15.6, -12.8, -11.1, -11.6], "rev-vdW-DF2": [-14.3, -11.8, -11.5, -12.4], "optB88-vdW": [-14.5, -12.0, -10.2, -9.8], "HSE06-D3(BJ)": [-15.7, -12.9, -11.1, -11.4], "ωB97M-V": [-15.4, -12.7, -10.8, -10.9], "spread": [1.4, 1.1, 1.3, 2.6]}}, {"equation": "OH* + APTES → C₉H₂₂NO₃Si* + H₂O", "vibrations": "calculated and estimated", "over_its_transition_state_from_the_bound_molecule": {"log10_prefactor_per_second_at_250_C": 11.9, "log10_rate_constant_per_second": {"r²SCAN+rVV10": [-6.3, -2.8, -0.5, 1.2], "rev-vdW-DF2": [-5.4, -2.1, 0.1, 1.8], "optB88-vdW": [-6.2, -2.7, -0.3, 1.4], "HSE06-D3(BJ)": [-6.0, -2.6, -0.3, 1.4], "ωB97M-V": [-7.7, -4.0, -1.4, 0.4], "spread": [2.3, 1.9, 1.5, 1.4]}}, "log10_rate_per_site_per_second_if_it_were_the_only_reaction": {"rev-vdW-DF2": [-5.5, -2.2, -1.3, -1.8], "optB88-vdW": [-6.2, -2.7, -0.4, 0.5], "HSE06-D3(BJ)": [-6.1, -2.6, -0.4, -0.4], "ωB97M-V": [-7.7, -4.0, -1.5, -1.0]}}]}, "notes_on_the_results": {"doubts": ["The bound molecule comes within 2.9 Å of its periodic image, so its energy includes that contact."]}, "run_times": ["placing of the adsorbate's starts, by geometry alone: 8 s on 4 vCPUs (Intel Xeon).", "relaxations with a learned potential, and not DFT, 2 runs (148 atoms): 2 to 69 s each on one shared H100.", "anneals by molecular dynamics, and relaxations with a learned potential, and not DFT, 4 runs (139 to 148 atoms): 43 to 61 s each on one shared H100.", "search for poses with the learned potential PET-MAD-S 1.6.0 and D3 (148 atoms): 1,843 s on 16 vCPUs (AMD EPYC).", "r²SCAN+rVV10 relaxation, with the learned potential PET-MAD choosing the steps, 17 runs (111 to 148 atoms): 43 to 243 s each on 16 vCPUs (AMD EPYC, Intel Xeon).", "r²SCAN+rVV10 single point, with a search for lower electronic states, 23 runs (111 to 148 atoms): 47 to 181 s each on 16 vCPUs (AMD EPYC, Intel Xeon).", "r²SCAN+rVV10 relaxation of a molecule in the DFT code, with the learned potential PET-MAD choosing the steps (37 atoms): 35 s on 16 vCPUs (AMD EPYC).", "r²SCAN+rVV10 single point of a molecule in the DFT code, with a search for lower electronic states (37 atoms): 33 s on 16 vCPUs (AMD EPYC).", "search for the step's paths with the learned potential PET-MAD and D3(BJ), 4 runs (148 atoms): 7,457 to 11,312 s each on 16 vCPUs (AMD EPYC, Intel Xeon).", "first guesses at the step's saddles with the learned potential PET-MAD and D3(BJ), 4 runs (148 atoms): 539 to 710 s each on 16 vCPUs (AMD EPYC).", "searches for saddles and their ends with a learned potential, and not DFT, 12 runs (148 atoms): 36 to 715 s each on one shared H100.", "turning groups about their bonds, with no energies, 4 runs: 3 to 6 s each on 4 vCPUs (AMD EPYC).", "checks of the proposed structures with the learned potential PET-MAD and D3(BJ), 4 runs (148 atoms): 734 to 3,450 s each on 8 vCPUs (AMD EPYC).", "r²SCAN+rVV10 search for saddles and their ends in the DFT code, with the learned potential PET-MAD choosing the steps, 3 runs (148 atoms): 682 to 2,635 s each on 32 vCPUs (AMD EPYC, Intel Xeon).", "r²SCAN+rVV10 relaxation of a molecule in the DFT code, with the learned potential PET-MAD choosing the steps, 2 runs (3 to 9 atoms): 18 to 19 s each on 8 vCPUs (AMD EPYC).", "r²SCAN+rVV10 single point of a molecule in the DFT code, with a search for lower electronic states, 2 runs (3 to 9 atoms): 17 to 88 s each on 8 vCPUs (AMD EPYC, Intel Xeon).", "rev-vdW-DF2 single point of a molecule in the DFT code, with a search for lower electronic states (37 atoms): 23 s on 16 vCPUs (AMD EPYC).", "optB88-vdW single point of a molecule in the DFT code, with a search for lower electronic states (37 atoms): 25 s on 16 vCPUs (AMD EPYC).", "HSE06-D3(BJ) single point of a molecule in the DFT code, with a search for lower electronic states (37 atoms): 19 s on one H200.", "ωB97M-V single point of a molecule in the DFT code, with a search for lower electronic states (37 atoms): 17 s on one H200.", "rev-vdW-DF2 single point of a molecule in the DFT code, with a search for lower electronic states, 2 runs (3 to 9 atoms): 10 to 53 s each on 8 vCPUs (AMD EPYC, Intel Xeon).", "optB88-vdW single point of a molecule in the DFT code, with a search for lower electronic states, 2 runs (3 to 9 atoms): 11 to 52 s each on 8 vCPUs (AMD EPYC, Intel Xeon).", "HSE06-D3(BJ) single point of a molecule in the DFT code, with a search for lower electronic states, 2 runs (3 to 9 atoms): 11 to 66 s each on 8 vCPUs (AMD EPYC, Intel Xeon).", "ωB97M-V single point of a molecule in the DFT code, with a search for lower electronic states, 2 runs (3 to 9 atoms): 32 to 170 s each on 8 vCPUs (AMD EPYC, Intel Xeon).", "rev-vdW-DF2 single point, with a search for lower electronic states, 3 runs (111 to 148 atoms): 35 to 152 s each on 16 vCPUs (AMD EPYC, Intel Xeon).", "optB88-vdW single point, with a search for lower electronic states, 3 runs (111 to 148 atoms): 47 to 192 s each on 16 vCPUs (AMD EPYC, Intel Xeon).", "HSE06-D3(BJ) single point, with a search for lower electronic states (111 atoms): 17 s on one H200.", "ωB97M-V single point, with a search for lower electronic states (111 atoms): 26 s on one H200.", "rev-vdW-DF2 single points on 4 structures in the DFT code, with a search for lower electronic states (148 atoms): 150 s on 16 vCPUs (AMD EPYC).", "optB88-vdW single points on 4 structures in the DFT code, with a search for lower electronic states (148 atoms): 632 s on 16 vCPUs (Intel Xeon).", "HSE06-D3(BJ) single points on 4 structures in the DFT code, with a search for lower electronic states (148 atoms): 623 s on 16 vCPUs (AMD EPYC).", "ωB97M-V single points on 4 structures in the DFT code, with a search for lower electronic states (148 atoms): 6,713 s on 16 vCPUs (Intel Xeon).", "HSE06-D3(BJ) single point, with a search for lower electronic states, 2 runs (139 to 148 atoms): 303 to 446 s each on 16 vCPUs (Intel Xeon).", "ωB97M-V single point, with a search for lower electronic states, 2 runs (139 to 148 atoms): 501 to 1,241 s each on 16 vCPUs (AMD EPYC, Intel Xeon).", "rev-vdW-DF2 single points on 5 structures in the DFT code, with a search for lower electronic states (148 atoms): 701 s on 16 vCPUs (Intel Xeon).", "optB88-vdW single points on 5 structures in the DFT code, with a search for lower electronic states (148 atoms): 579 s on 16 vCPUs (Intel Xeon).", "HSE06-D3(BJ) single points on 5 structures in the DFT code, with a search for lower electronic states (148 atoms): 2,849 s on 16 vCPUs (Intel Xeon).", "ωB97M-V single points on 5 structures in the DFT code, with a search for lower electronic states (148 atoms): 7,191 s on 16 vCPUs (Intel Xeon).", "rev-vdW-DF2 single points on 3 structures in the DFT code, with a search for lower electronic states (148 atoms): 185 s on 16 vCPUs (AMD EPYC).", "optB88-vdW single points on 3 structures in the DFT code, with a search for lower electronic states (148 atoms): 328 s on 16 vCPUs (Intel Xeon).", "HSE06-D3(BJ) single points on 3 structures in the DFT code, with a search for lower electronic states (148 atoms): 1,015 s on 16 vCPUs (Intel Xeon).", "ωB97M-V single points on 3 structures in the DFT code, with a search for lower electronic states (148 atoms): 1,255 s on 16 vCPUs (AMD EPYC).", "r²SCAN+rVV10 force constants by finite differences in the DFT code, 16 runs (37 to 148 atoms): 91 to 2,788 s each on 16 vCPUs (AMD EPYC, Intel Xeon).", "r²SCAN+rVV10 force constants by finite differences in the DFT code (9 atoms): 271 s on 8 vCPUs (AMD EPYC)."]}